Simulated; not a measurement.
{"material": "amorphous SiO₂/largely crystalline HfO₂ with an oxide layer of 75% Nb and 25% Be", "family": "dipole layers between amorphous silica and largely crystalline hafnia", "design": {"dopant": "Nb", "codopant": "Be", "share": 25}, "added_cations_1e14_per_cm2": {"Be": 1.81, "Nb": 5.44}, "method": "Learned potentials made this structure. NEP89 quenched the two films, and PET-MAD relaxed them, and then, with every mass set to 25 u, melted the middle of the stack at 5000 K, held it at 3200 K for 4.5 ps, cooled it to 1400 K in 9 ps and then to 100 K, and relaxed it. r²SCAN at 500 eV (PAW, Γ point, dipole correction) then relaxed it for up to 12 steps, towards 0.12 eV/Å. Atoms tagged 0 stayed where the potentials put them, and those tagged 2 moved as one body. The undoped stacks' and crystalline oxides' values were calculated beforehand in the DFT code, with the same PAW files. A threshold shift is the vacuum step of a blank, which is the same stack with a layer of HfO₂, less this stack's.", "check_against_measurements": "This method missed its check: for six elements, differences between mean shifts were 0.32 V off, where 0.25 was allowed and predicting no change gives 0.44. That supports a large change's direction, and not its size. The other quantities are unchecked. No measured shift was compared for Be. No measured shift was compared for Nb.", "limits": "There is no silicon channel, gate metal or fixed charge, and the layer was put at the interface by hand. The potentials have no explicit long-range electrostatics. PET-MAD's energies favour large dipoles more than r²SCAN's do, so it probably exaggerates differences between layers. The slab's free faces can set its gap. The melt's height is fixed by an assumed volume for each oxide, which the added thickness mostly repeats.", "note": "This is one small glass. Its step scatters from glass to glass by 0.6 to 1.2 V, depending on the layer, so only the mean of many is a prediction. A state's shares are as the DFT code divides it among the atoms, and another division would give other shares.", "zero_of_the_shifts": "The blank only adds HfO₂ to HfO₂, which should shift nothing, yet its vacuum step lies 0.26 ± 0.05 V from that of the stack with no layer, for an unknown cause. So the zero of these shifts is unsure by about that much, and those from the blank were mostly more negative than the measured ones. This layer's mean shift is negative from the blank and positive from the stack with no layer, so the calculation doesn't show which way it moves a threshold.", "threshold_shift_of_all_cells_V": {"mean": -0.161, "standard_error": 0.064, "cells": 128, "mean_from_the_stack_with_no_layer": 0.104}, "r2SCAN": {"vacuum_step_hafnia_less_silica_eV": -0.001, "slab_gap_eV": 2.603, "highest_filled_state_shares": {"Si": 0.0, "O": 0.95, "Hf": 0.05, "Be": 0.0, "Nb": 0.0}, "lowest_empty_state_shares": {"Si": 0.01, "O": 0.33, "Hf": 0.05, "Be": 0.0, "Nb": 0.6}, "threshold_shift_V": -1.507, "largest_force_left_eV_per_angstrom": 0.084, "dopants": {"Be": {"effective_coordination_number": 3.47, "oxygen_bond_angstrom": 1.574, "share_of_its_oxygens_on_Si": 0.43, "share_of_its_oxygens_on_Hf": 0.57}, "Nb": {"effective_coordination_number": 4.57, "oxygen_bond_angstrom": 1.909, "share_of_its_oxygens_on_Si": 0.19, "share_of_its_oxygens_on_Hf": 0.81}}, "Si_O_Si_bridges": 42, "oxygens_on_one_Si": 12, "O_O_bonds": 0}, "structure_from_the_learned_potentials": {"cell_angstrom": [10.5, 10.5, 29.0], "elements": "Si O O O O O O Si O Si O O Si O Si Si O O O O O O O Si O Si Si Si O Si O O Si O Si O O O Si Si O O O O O O Si Si O O O O O O Si Si O O O O O Si Si O O O O Si O Si O Si O Hf Hf O Hf Hf Hf O O Hf Hf O O Hf Hf O Hf O O O O O O O Hf O Hf Hf O O O Hf O O O O O O Hf O O Hf O O O Hf O O O Hf O O O Hf O Hf O O O O O O O Hf Hf O Hf Hf O O O O O Be O O O O O Nb Nb O O Nb O O Be O Nb O O Nb O O Nb O O", "tags": "0001010101010001011001101010100111000001011010011110001100101100101111101222212122212212112121222111122122112211111112222221122111212121122121111111111111111111111111111", "positions_angstrom": [[4.192, 7.309, 6.204], [10.113, 2.678, 6.88], [5.676, 0.878, 5.082], [4.282, 4.484, 12.121], [7.445, 2.252, 6.587], [2.654, 8.217, 10.108], [2.158, 2.069, 6.358], [3.891, 8.491, 11.133], [2.629, 6.923, 5.976], [0.354, 2.992, 11.768], [1.363, 6.406, 8.304], [2.252, 5.738, 10.671], [7.486, 5.762, 8.538], [6.693, 7.176, 8.425], [5.198, 10.013, 5.901], [8.505, 0.276, 9.751], [8.448, 8.192, 6.337], [7.704, 5.328, 10.045], [9.876, 3.977, 10.89], [10.499, 6.681, 5.936], [5.989, 3.708, 5.214], [3.602, 2.805, 10.388], [0.265, 7.65, 10.571], [3.377, 1.341, 7.154], [9.757, 10.173, 10.601], [1.363, 6.176, 6.676], [9.114, 1.889, 14.015], [5.959, 2.256, 5.964], [8.837, 8.145, 17.707], [1.162, 3.162, 7.04], [6.44, 9.789, 6.922], [7.45, 3.253, 11.506], [1.575, 6.983, 9.833], [7.615, 1.51, 13.455], [8.837, 1.728, 7.184], [5.156, 6.067, 5.844], [8.263, 9.516, 8.74], [6.666, 4.734, 7.584], [5.213, 7.354, 9.042], [6.6, 2.53, 16.806], [4.788, 8.552, 5.298], [5.398, 1.92, 12.096], [4.744, 6.008, 9.875], [4.737, 2.256, 7.064], [7.388, 0.668, 10.868], [1.644, 3.34, 8.595], [6.424, 5.077, 5.99], [6.991, 1.788, 11.984], [9.585, 0.687, 14.988], [3.07, 2.225, 13.027], [1.196, 3.917, 12.748], [8.926, 6.031, 7.855], [8.643, 1.626, 8.792], [3.774, 10.405, 6.57], [4.082, 2.828, 11.94], [8.395, 4.491, 11.22], [4.245, 7.67, 7.801], [7.83, 5.786, 5.489], [5.187, 8.543, 10.167], [1.404, 4.589, 6.353], [8.397, 5.508, 12.512], [10.307, 8.951, 11.493], [8.938, 6.659, 6.344], [8.978, 0.225, 6.572], [10.004, 1.918, 12.65], [2.813, 1.052, 8.651], [2.421, 8.428, 14.35], [2.291, 2.27, 9.617], [1.162, 2.002, 10.736], [3.8, 5.707, 11.179], [9.23, 8.329, 12.575], [8.029, 9.513, 7.13], [2.272, 6.038, 17.982], [9.57, 1.442, 23.492], [4.322, 9.275, 22.391], [0.823, 7.836, 23.915], [6.071, 1.44, 23.492], [1.618, 7.749, 16.225], [9.57, 6.691, 23.491], [1.954, 8.756, 17.834], [2.572, 8.158, 22.098], [7.82, 9.278, 22.394], [2.571, 6.688, 23.488], [4.267, 4.106, 20.21], [0.818, 5.395, 23.857], [0.821, 4.024, 22.389], [9.569, 4.85, 19.497], [7.816, 5.398, 23.864], [2.543, 10.022, 19.282], [1.906, 3.286, 15.282], [7.822, 2.59, 23.918], [1.809, 1.348, 19.733], [6.071, 2.91, 22.102], [0.716, 9.266, 20.14], [7.822, 7.839, 23.918], [4.32, 7.836, 23.917], [7.819, 4.028, 22.392], [1.233, 1.388, 17.136], [9.584, 4.789, 16.012], [5.542, 10.058, 16.832], [7.929, 9.113, 20.278], [2.571, 2.908, 22.097], [4.319, 2.587, 23.916], [4.622, 7.365, 14.449], [7.816, 0.148, 23.866], [9.559, 0.188, 21.907], [7.441, 9.431, 15.938], [0.356, 4.156, 17.447], [0.823, 2.586, 23.916], [2.566, 0.184, 21.906], [2.897, 5.469, 19.83], [5.802, 5.336, 17.734], [4.516, 6.662, 19.902], [3.212, 1.941, 16.453], [2.688, 3.345, 17.953], [6.426, 10.385, 18.708], [2.582, 0.618, 14.959], [0.821, 9.274, 22.39], [9.57, 8.162, 22.103], [6.066, 0.187, 21.906], [0.818, 0.145, 23.859], [4.321, 4.025, 22.389], [2.567, 5.434, 21.905], [9.404, 10.465, 18.305], [4.181, 9.325, 20.209], [6.071, 6.688, 23.491], [6.065, 5.437, 21.905], [7.156, 6.796, 17.184], [0.973, 4.265, 20.115], [3.184, 6.423, 15.576], [4.321, 0.145, 23.862], [5.348, 1.593, 16.242], [6.072, 8.161, 22.103], [9.535, 2.609, 19.108], [9.558, 5.438, 21.905], [5.946, 8.468, 19.666], [6.025, 5.066, 19.673], [9.57, 2.912, 22.103], [2.571, 1.438, 23.489], [7.891, 1.305, 18.946], [4.32, 5.394, 23.861], [7.116, 6.805, 19.35], [7.815, 4.263, 20.287], [7.857, 1.439, 16.913], [5.669, 8.184, 17.687], [2.05, 3.174, 13.745], [5.866, 6.291, 15.508], [10.115, 6.792, 19.595], [4.123, 4.036, 16.092], [10.48, 8.827, 15.753], [6.429, 7.575, 13.248], [0.927, 2.454, 18.574], [9.146, 9.964, 16.409], [0.956, 9.694, 12.406], [9.271, 3.31, 14.758], [2.371, 4.806, 16.492], [3.97, 7.108, 12.132], [8.582, 5.314, 17.685], [5.545, 4.808, 16.223], [6.522, 2.762, 18.448], [2.449, 10.052, 13.512], [8.496, 6.528, 15.262], [6.798, 3.826, 15.923], [9.566, 8.538, 19.448], [3.723, 0.289, 17.677], [3.813, 9.72, 12.171], [8.128, 7.068, 13.489], [4.784, 9.104, 15.22], [0.721, 5.946, 15.708]]}, "structure_after_r2SCAN": {"cell_angstrom": [10.5, 10.5, 29.0], "elements": "Si O O O O O O Si O Si O O Si O Si Si O O O O O O O Si O Si Si Si O Si O O Si O Si O O O Si Si O O O O O O Si Si O O O O O O Si Si O O O O O Si Si O O O O Si O Si O Si O Hf Hf O Hf Hf Hf O O Hf Hf O O Hf Hf O Hf O O O O O O O Hf O Hf Hf O O O Hf O O O O O O Hf O O Hf O O O Hf O O O Hf O O O Hf O Hf O O O O O O O Hf Hf O Hf Hf O O O O O Be O O O O O Nb Nb O O Nb O O Be O Nb O O Nb O O Nb O O", "tags": "0001010101010001011001101010100111000001011010011110001100101100101111101222212122212212112121222111122122112211111112222221122111212121122121111111111111111111111111111", "positions_angstrom": [[4.192, 7.309, 6.204], [10.113, 2.678, 6.88], [5.676, 0.878, 5.082], [4.274, 4.488, 12.091], [7.445, 2.252, 6.587], [2.67, 8.196, 10.06], [2.158, 2.069, 6.358], [3.901, 8.482, 11.081], [2.629, 6.923, 5.976], [0.259, 2.859, 11.671], [1.363, 6.406, 8.304], [2.228, 5.727, 10.654], [7.486, 5.762, 8.538], [6.693, 7.176, 8.425], [5.198, 10.013, 5.901], [8.49, 0.279, 9.746], [8.448, 8.192, 6.337], [7.656, 5.252, 10.021], [9.802, 3.831, 10.758], [10.499, 6.681, 5.936], [5.989, 3.708, 5.214], [3.567, 2.836, 10.369], [0.256, 7.667, 10.51], [3.377, 1.341, 7.154], [9.739, 10.176, 10.578], [1.363, 6.176, 6.676], [9.09, 1.625, 13.9], [5.959, 2.256, 5.964], [8.735, 7.886, 17.481], [1.162, 3.162, 7.04], [6.44, 9.789, 6.922], [7.424, 3.253, 11.638], [1.568, 6.983, 9.823], [7.552, 1.313, 13.411], [8.837, 1.728, 7.184], [5.156, 6.067, 5.844], [8.263, 9.516, 8.74], [6.666, 4.734, 7.584], [5.213, 7.354, 9.042], [6.576, 2.257, 16.445], [4.788, 8.552, 5.298], [5.36, 1.899, 12.032], [4.729, 5.989, 9.826], [4.737, 2.256, 7.064], [7.338, 0.681, 10.807], [1.644, 3.34, 8.595], [6.424, 5.077, 5.99], [6.948, 1.75, 11.976], [9.612, 0.36, 14.751], [3.058, 2.232, 12.99], [1.06, 3.792, 12.668], [8.926, 6.031, 7.855], [8.643, 1.626, 8.792], [3.774, 10.405, 6.57], [4.064, 2.83, 11.919], [8.382, 4.436, 11.194], [4.245, 7.67, 7.801], [7.83, 5.786, 5.489], [5.211, 8.544, 10.144], [1.404, 4.589, 6.353], [8.521, 5.52, 12.412], [10.298, 8.949, 11.454], [8.938, 6.659, 6.344], [8.978, 0.225, 6.572], [9.887, 1.759, 12.484], [2.813, 1.052, 8.651], [2.32, 8.226, 14.213], [2.278, 2.257, 9.608], [1.137, 1.901, 10.671], [3.782, 5.678, 11.122], [9.218, 8.329, 12.514], [8.029, 9.513, 7.13], [2.186, 5.911, 17.706], [9.539, 1.046, 23.163], [4.291, 8.879, 22.062], [0.793, 7.44, 23.586], [6.04, 1.044, 23.163], [1.622, 7.518, 16.084], [9.539, 6.295, 23.162], [2.027, 8.673, 17.556], [2.541, 7.762, 21.769], [7.789, 8.882, 22.065], [2.541, 6.292, 23.159], [4.252, 3.718, 19.901], [0.787, 4.999, 23.528], [0.79, 3.628, 22.06], [9.505, 4.582, 19.225], [7.785, 5.002, 23.535], [2.539, 9.839, 19.103], [1.769, 3.124, 15.16], [7.791, 2.194, 23.589], [1.735, 1.14, 19.535], [6.041, 2.514, 21.774], [0.716, 8.963, 19.84], [7.792, 7.443, 23.589], [4.29, 7.44, 23.588], [7.789, 3.632, 22.063], [1.277, 1.242, 16.931], [9.594, 4.581, 15.795], [5.512, 9.833, 16.622], [7.87, 8.729, 19.984], [2.54, 2.512, 21.768], [4.288, 2.191, 23.587], [4.615, 7.169, 14.25], [7.785, -0.248, 23.538], [9.528, -0.207, 21.578], [7.395, 9.119, 15.622], [0.295, 3.99, 17.281], [0.793, 2.19, 23.587], [2.536, -0.212, 21.577], [2.866, 5.075, 19.488], [5.731, 5.04, 17.419], [4.462, 6.275, 19.579], [3.244, 1.789, 16.305], [2.665, 3.27, 17.794], [6.426, 10.099, 18.458], [2.594, 0.492, 14.849], [0.791, 8.878, 22.061], [9.539, 7.766, 21.774], [6.036, -0.209, 21.577], [0.787, -0.251, 23.53], [4.29, 3.629, 22.06], [2.537, 5.038, 21.576], [9.353, 10.202, 18.047], [4.155, 8.977, 19.906], [6.04, 6.292, 23.162], [6.034, 5.041, 21.576], [7.106, 6.499, 16.921], [0.915, 3.945, 19.837], [3.185, 6.209, 15.345], [4.291, -0.251, 23.533], [5.32, 1.324, 15.904], [6.041, 7.765, 21.774], [9.486, 2.328, 18.789], [9.528, 5.042, 21.576], [5.898, 8.098, 19.384], [5.982, 4.679, 19.348], [9.54, 2.516, 21.774], [2.54, 1.043, 23.16], [7.831, 1.062, 18.653], [4.29, 4.998, 23.532], [7.055, 6.439, 19.078], [7.767, 3.856, 19.963], [7.802, 1.132, 16.601], [5.632, 7.914, 17.404], [1.952, 3.071, 13.64], [5.849, 6.03, 15.215], [10.088, 6.51, 19.266], [4.077, 3.774, 15.808], [10.428, 8.509, 15.611], [6.435, 7.491, 13.08], [0.882, 2.256, 18.375], [9.077, 9.659, 16.177], [0.988, 9.645, 12.317], [9.284, 3.004, 14.689], [2.337, 4.624, 16.25], [3.967, 7.082, 12.05], [8.506, 5.016, 17.43], [5.508, 4.54, 15.913], [6.465, 2.489, 18.088], [2.468, 9.872, 13.47], [8.477, 6.329, 15.117], [6.742, 3.562, 15.578], [9.534, 8.26, 19.194], [3.775, 0.178, 17.54], [3.829, 9.697, 12.109], [8.13, 7.046, 13.407], [4.675, 8.925, 15.008], [0.721, 5.716, 15.452]]}, "run_times": ["melt and quench of 2 cells with the learned potential PET-MAD, 64 runs (169 atoms): 3,645 to 6,798 s each on 4 vCPUs (AMD EPYC).", "r²SCAN relaxation, 128 runs (169 atoms): 113 to 1,267 s each on 16 vCPUs (AMD EPYC, Intel Xeon).", "HSE06 single point, 4 runs (169 atoms): 490 to 841 s each on 16 vCPUs (AMD EPYC, Intel Xeon)."]}